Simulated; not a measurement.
{"formula": "Rb3Ag2HP4O14", "space_group": "P-1", "property": "band gap", "method": {"name": "HSE06, without phonons or spin–orbit coupling", "program": "dft", "known_error": "We have no test on such magnets, and in our tests on 44 magnetic insulators of 3d metals HSE06 missed the measured gap by 0.7 eV on average."}, "notes": ["Whether the gap is direct is judged in the zone of the magnetic cell, which is twice as large as the crystal's primitive cell and folds its bands.", "The remaining notes are on the crystal's structure and ground state.", "r²SCAN can choose the wrong magnetic order, or give one to a crystal that really has none."], "values": {"band_gap_eV": 2.44, "gap_type": "direct", "least_direct_gap_eV": 2.44, "sizes_of_the_largest_moments_within_atomic_spheres_μB": {"Ag": 0.55}}, "structure": {"cell": {"a": 5.581, "b": 5.837, "c": 13.092, "alpha": 90.86, "beta": 100.39, "gamma": 117.05}, "sites": [["Rb", "1a", 0, 0, 0], ["Rb", "2i", 0.2071, 0.8572, 0.5674], ["Ag", "2i", 0.0113, 0.7352, 0.2742], ["H", "1e", 0.5, 0.5, 0], ["P", "2i", 0.4122, 0.4633, 0.3419], ["P", "2i", 0.437, 0.6882, 0.1474], ["O", "2i", 0.2538, 0.1383, 0.817], ["O", "2i", 0.2724, 0.3863, 0.6215], ["O", "2i", 0.2794, 0.6236, 0.3765], ["O", "2i", 0.2753, 0.8297, 0.1656], ["O", "2i", 0.2912, 0.1928, 0.3715], ["O", "2i", 0.3506, 0.4424, 0.2144], ["O", "2i", 0.3557, 0.5699, 0.0338]], "relaxed_in": "r²SCAN", "starting_structure": "a calculated one from the Open Quantum Materials Database"}, "ground_state": {"method": "r²SCAN", "program": "dft", "energy_above_hull_meV_per_atom": 2, "band_gap_eV": 0.96, "magnetic_order": "antiferromagnetic"}, "run_times": {"this_property": ["HSE06 single point with band energies (48 atoms, 12 k-points, bands at 6 k-points, spin-polarised): 2.4 min on 32 vCPUs (Intel Xeon)."]}}